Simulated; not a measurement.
{"formula": "MnFe2I8", "space_group": "C2/m", "property": "electric field gradients and quadrupole couplings", "method": {"name": "r²SCAN+U+rVV10 (U = 1.7 eV on Mn and 2.5 eV on Fe)", "program": "dft", "known_error": "In our tests on 74 crystals, none a known magnet or with a U, 83 quadrupole couplings lay typically 10% from the measured ones, but small ones can be far off, and in four salts with nearly degenerate d orbitals Fe's Mössbauer splittings were mostly 1.6 to 3 times too large."}, "notes": ["The gradients are for atoms at rest. Vzz is the tensor's principal value of largest size. A coupling is the size of eQVzz/h, for the isotope's tabulated quadrupole moment Q (Stone, IAEA, INDC(NDS)-0833, 2021). A site's number counts its element's sites in the structure's order.", "Spin–orbit coupling is left out, which can move the gradients at and beside I. In our tests it moved some heavy elements' by next to nothing, and Bi's in Bi₂Se₃ by over half.", "The gradients are those of the magnetic state, whose order, uneven filling of the orbitals or slight distortion can give a site a gradient or an asymmetry that the structure's symmetry forbids. Where it makes a site's atoms differ, the largest is given. An NQR line leaves out the hyperfine field of that order, which would split it.", "The remaining notes are on the crystal's structure and ground state.", "In our tests on five chlorides and bromides, the gap in r²SCAN with a U was up to 1.5 eV too narrow.", "With spin–orbit coupling a gap in r²SCAN+U+rVV10 is usually too narrow, so it needn't be nearer the real one than the gap without.", "r²SCAN+U+rVV10 can choose the wrong magnetic order, or give one to a crystal that really has none."], "caution": "The crystal's structure or ground state is in some doubt; see the notes after the results.", "structure": {"cell": {"a": 14.426, "b": 8.526, "c": 6.811, "beta": 92.02}, "sites": [["Mn", "2a", 0, 0, 0], ["Fe", "4i", 0.1722, 0, 0.6245], ["I", "4i", 0.1711, 0, 0.2471], ["I", "4i", 0.339, 0, 0.7395], ["I", "8j", 0.0832, 0.2384, 0.7593]], "relaxed_in": "r²SCAN+U+rVV10 (U = 1.7 eV on Mn and 2.5 eV on Fe)", "starting_structure": "a calculated one from the Alexandria database"}, "values": {"sites": {"Mn": {"Vzz_1e21_V_per_m2": 1.07, "asymmetry": 0.22, "isotope": "55Mn", "quadrupole_coupling_size_MHz": 8.5, "highest_NQR_line_MHz": 2.53}, "Fe": {"Vzz_1e21_V_per_m2": -3.25, "asymmetry": 0.61}, "I1": {"Vzz_1e21_V_per_m2": 35.0, "asymmetry": 0.48, "Vzz_axis": "at 15° to its shortest bond (to Fe)", "isotope": "127I", "quadrupole_coupling_size_MHz": 582, "highest_NQR_line_MHz": 167}, "I2": {"Vzz_1e21_V_per_m2": 30.6, "asymmetry": 0.04, "Vzz_axis": "towards a neighbouring Fe", "isotope": "127I", "quadrupole_coupling_size_MHz": 509, "highest_NQR_line_MHz": 153}, "I3": {"Vzz_1e21_V_per_m2": -29.3, "asymmetry": 0.75, "Vzz_axis": "at 90° to its shortest bond (to Fe)", "isotope": "127I", "quadrupole_coupling_size_MHz": 487, "highest_NQR_line_MHz": 134}}}, "ground_state": {"method": "r²SCAN+U+rVV10", "program": "dft", "energy_above_hull_meV_per_atom": 77, "magnetic_order": "antiferromagnetic"}, "notes_on_the_results": {"notes": ["By Löwdin's projections, I1's p orbital along the axis of Vzz holds 1.67 electrons, and the two across it 1.88 each on average; I2's p orbital along the axis of Vzz holds 1.66 electrons, and the two across it 1.86 each on average; I3's p orbital along the axis of Vzz holds 1.91 electrons, and the two across it 1.74 each on average. These counts move charge from anions to cations, so they compare only between sites with like neighbours, and to about 0.03 electron. In our tests such counts followed large changes of a gradient, but not always those of about 10%.", "The remaining notes are on the crystal's structure and ground state.", "The crystal's relaxation moved far from the starting structure.", "The ground state's band edges weren't searched for again with spin–orbit coupling, so its gap with that may be too wide."]}, "run_times": {"this_property": ["r²SCAN+U+rVV10 single point with electric field gradients (22 atoms, 48 k-points, spin-polarised): 1.7 min on 16 vCPUs (Intel Xeon).", "r²SCAN+U+rVV10 single point (22 atoms, 48 k-points, spin-polarised): 2.3 min on 16 vCPUs (Intel Xeon).", "Together these used 64 vCPU-minutes."]}}